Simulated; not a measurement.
{"subject": "Diffusion of one Al adatom on Ni(111) under 1.5% of biaxial compression", "series": ["Adatoms on Ni(111) under 1.5% of biaxial compression, in which the adatom changes", "Al adatoms on Ni(111), under strain, in which the biaxial strain changes"], "substrate": "The cell has Ni₆₄ and one adatom, in 9.90 × 9.90 Å at 60°, and is 22.0 Å high. It was cut from the fcc crystal (a = 3.554 Å in RPBE), with close-packed rows along x, and its lowest 32 atoms are held. In RPBE the slab's moments of over 0.3 μB are all parallel. The clean slab was relaxed in each semilocal method, also from one random shake, which found nothing lower by over 0.02 eV. No other reconstruction was tried, whatever the real face does.", "method": {"RPBE": "Plane-wave PAW in the DFT code, with a cutoff of 420 eV (the middle of a smooth one), 3 × 3 k-points centred on Γ, Gaussian smearing of 0.15 eV extrapolated to zero, and a dipole correction. Spin is collinear, with a free moment. Each site and saddle is converged to 0.03 eV/Å on DFT's own forces, and each saddle's DFT curvature along its path is negative or nearly zero, unless a doubt says otherwise. Forces had an SCF tolerance of 1e-6 eV an atom, which is looser than the default. Each energy had the default, and the program's search for lower electronic states. In a magnetic slab that search keeps the order of the slab's moments.", "r²SCAN+rVV10": "Converged in the same way at its own lattice constant (-2.5%), with a cutoff of 510 eV. Its points began at RPBE's, and it had no search of its own for other sites or paths.", "search": "The learned potential PET-OMat-S v1.0.0, corrected to this case's 10 RPBE points, proposed the structures. From 6 unlike places it found 2 sites and traced 1 path between sites, and 4 exchanges with one surface atom, of which DFT followed the lowest if it came within about 0.6 eV of the hops. Every energy here is DFT's, but which sites a saddle joins, and the stability of each point in other directions, rest on that corrected potential. An exchange that DFT didn't follow can still end far below the adatom's lowest site.", "left_out": "The energies have no zero-point or thermal part, and no spin–orbit coupling. The cell is neutral, and the surface has no defects but those named."}, "known_errors": ["No measurement on a strained, capped, alloyed or partly covered metal was compared. Against 87 measured barriers on flat faces, mostly of metals, r²SCAN+rVV10's median error is 26% (0.08 eV), more often too high than too low, which misses our mark of 20%. Between cases that share an adatom or a substrate and differ by over 0.1 eV, it has the right order in 169 of 186 pairs, with a mean error of 47% of the mean difference. The measurements have errors too, and those of different laboratories sometimes differ severalfold. On the 67 that all three have, the median errors are 25% in r²SCAN+rVV10, 26% in PBEsol and 19% in RPBE.", "Against 26 measured adsorption energies of metal atoms, nearly all on metals, r²SCAN+rVV10's median error is 26% (0.53 eV; always guessing the measured median gives 15%), and it binds too strongly in 21. That misses our mark of 10%.", "A harder search from other starts, begun on another potential, was made for 24 random cases of this sort. It changed none of 31 barriers by over 0.03 eV, and 2 more had a value in only one of the searches. Rearranged structures are only met by chance, and it met one over 0.1 eV below the usual search's lowest in 1 of those cases. In one its lowest site was 1.6 eV (20%) higher.", "In 15 random cases on flat metals, two more layers with a finer k-mesh and more vacuum changed barriers by a mean of 0.01 eV (2% of their mean size) and at most 0.03 eV, and adsorption energies by a mean of 0.04 eV (1% or less of their mean size) and at most 0.14 eV. In 1 case the larger cell gave no barrier. In one more the two cells' lowest sites were unlike structures, 2.8 eV apart.", "In 11 random cases on flat metals, a wider cell changed barriers by a mean of 0.01 eV (3% of their mean size) and at most 0.07 eV, and adsorption energies by a mean of 0.04 eV (1% of their mean size) and at most 0.11 eV. In one more the two cells' lowest sites were unlike structures, 1.1 eV apart."], "meanings": "An adsorption energy is from the clean slab and the free atom, and is negative where the atom binds. A barrier for hopping is the highest saddle on the lowest route that was found from the adatom's lowest site to a copy of it, less that site's energy. A structure counts as rearranged, and not as a site, if an atom of the slab has left its place, or if the adatom lies over 2 Å below where it would touch the slab from above (by covalent radii).", "energies_eV": {"barrier for hopping, in the easiest direction": {"RPBE": 0.058, "r²SCAN+rVV10": 0.073}, "adsorption energy": {"RPBE": -3.472, "r²SCAN+rVV10": -4.109}}, "rates_per_second": {"about": "At 25, 100, 250 and 400 °C, for crossing one copy of that saddle from the site that its barrier counts from, by transition-state theory with no tunnelling or recrossing. Every method takes RPBE's prefactors, which treat the adatom alone, on a held slab, as a quantum harmonic oscillator. The prefactors haven't been checked against measurements, and an error of 0.1 eV in a barrier changes a rate 49-fold at 25 °C and 5.6-fold at 400 °C.", "hopping, in the easiest direction": {"prefactor": "2.7e12, 2.7e12, 2.7e12, 2.7e12 (from vibrations of 3.7, 3.7 and 8.1 THz at the site, and 5.0 and 8.2 THz across the saddle)", "RPBE": "2.9e11, 4.5e11, 7.6e11, 1.0e12", "r²SCAN+rVV10": "1.6e11, 2.8e11, 5.4e11, 7.8e11"}}, "routes_in_RPBE": {"barrier for hopping, in the easiest direction": "Routes of this height span the whole plane. On the corrected potential one of them has 2 moves, of 1.4 and 1.4 Å, and advances by (1.2, 2.1) Å."}, "sites_and_saddles_in_RPBE": {"lowest site": {"place": "an hcp hollow (above an atom of the second layer)", "nearest_neighbours_A": "3 Ni at 2.37", "height_over_the_clean_slab's_outermost_atom_A": 1.87, "most_displaced_atom_of_the_slab": "Ni, by 0.04 Å", "adatom's_Bader_charge_e": 0.98, "adatom's_Hirshfeld_moment_muB_along_the_top_layer's": -0.1, "change_in_the_work_function_eV": -0.39, "atoms_around_the_adatom_A": "Al 0.00 0.00 0.00; Ni 1.27 0.73 -1.86; Ni -1.27 0.73 -1.86; Ni 0.00 -1.47 -1.86; Ni 0.00 2.85 -1.85; Ni 2.47 -1.43 -1.85; Ni -2.48 -1.43 -1.85; Ni 0.00 0.00 -3.92"}, "saddle of the hop": {"energy_over_the_lowest_site_eV": 0.058, "place": "a bridge", "nearest_neighbours_A": "2 Ni at 2.31, 1 Ni at 2.74", "height_over_the_clean_slab's_outermost_atom_A": 1.87, "most_displaced_atom_of_the_slab": "Ni, by 0.09 Å", "adatom's_Bader_charge_e": 0.94, "adatom's_Hirshfeld_moment_muB_along_the_top_layer's": -0.11, "change_in_the_work_function_eV": -0.38, "adatom's_rough_share_of_the_motion_along_the_path": 0.97, "atoms_around_the_adatom_A": "Al 0.00 0.00 0.00; Ni -1.30 -0.02 -1.91; Ni 1.30 -0.02 -1.91; Ni 0.00 2.09 -1.78; Ni 0.00 -2.14 -1.78; Ni -2.49 2.13 -1.86; Ni 2.49 2.13 -1.86; Ni 2.49 -2.17 -1.86; Ni -2.49 -2.17 -1.86; Ni 0.00 -0.74 -3.93; Ni -3.73 -0.03 -1.87; Ni 3.73 -0.03 -1.87"}, "other site 1": {"energy_over_the_lowest_site_eV": 0.007, "place": "an fcc hollow (above no atom of the second layer)", "nearest_neighbours_A": "3 Ni at 2.37", "height_over_the_clean_slab's_outermost_atom_A": 1.89, "most_displaced_atom_of_the_slab": "Ni, by 0.03 Å", "adatom's_Bader_charge_e": 0.97, "adatom's_Hirshfeld_moment_muB_along_the_top_layer's": -0.11, "change_in_the_work_function_eV": -0.38, "atoms_around_the_adatom_A": "Al 0.00 0.00 0.00; Ni 0.00 1.45 -1.88; Ni 1.26 -0.73 -1.88; Ni -1.26 -0.73 -1.88; Ni 2.48 1.43 -1.87; Ni -2.48 1.43 -1.87; Ni 0.00 -2.86 -1.87; Ni 1.23 0.71 -3.94; Ni -1.24 0.71 -3.94; Ni 0.00 -1.43 -3.94"}}, "clean_surface": {"work_function_eV": {"RPBE": 4.92, "r²SCAN+rVV10": 5.04}, "top_layer's_d_band_centre_from_the_Fermi_level_eV": {"RPBE": {"Ni": -1.44}}, "largest_Hirshfeld_moment_of_an_atom_muB": {"RPBE": 0.69, "r²SCAN+rVV10": 0.82}}, "free_atom": {"moment_muB": {"RPBE": 1.0, "r²SCAN+rVV10": 1.0}}, "run_times": ["r²SCAN+rVV10 relaxation of a bulk metal in the DFT code (1 atoms): 9 s on 8 vCPUs (AMD EPYC).", "r²SCAN+rVV10 relaxation of a clean slab (64 atoms): 309 s on 16 vCPUs (AMD EPYC).", "RPBE relaxation of a bulk metal in the DFT code (1 atoms): 8 s on 8 vCPUs (AMD EPYC).", "RPBE relaxation of a clean slab, 2 runs (64 atoms): 27 to 422 s each on 16 vCPUs (AMD EPYC, AMD EPYC 9755).", "search for sites and paths on the learned potential PET-OMat-S v1.0.0 (65 atoms): 96 s on 8 vCPUs (Intel Xeon).", "RPBE single points that steer the search in the DFT code, 3 runs (65 atoms): 14 to 19 s each on one H100.", "search for sites and paths on the learned potential PET-OMat-S v1.0.0, corrected to the DFT points so far, 2 runs (65 atoms): 99 to 147 s each on 8 vCPUs (AMD EPYC).", "RPBE points that settle a minimum, and its search for lower states, in the DFT code, 2 runs (65 atoms): 25 to 27 s each on one H100.", "RPBE points that settle a saddle, and its search for lower states, in the DFT code (65 atoms): 35 s on one H100.", "RPBE single point of a clean slab, with the search for lower states, in the DFT code (64 atoms): 263 s on 16 vCPUs (Intel Xeon).", "RPBE states of a free atom in the DFT code (1 atoms): 41 s on 8 vCPUs (AMD EPYC).", "RPBE single points for the adatom's vibrations in the DFT code, 2 runs (65 atoms): 22 to 26 s each on one H100.", "r²SCAN+rVV10 single point of a clean slab, with the search for lower states, in the DFT code (64 atoms): 328 s on 16 vCPUs (AMD EPYC).", "r²SCAN+rVV10 states of a free atom in the DFT code (1 atoms): 249 s on 8 vCPUs (AMD EPYC).", "r²SCAN+rVV10 points that settle a minimum, and its search for lower states, in the DFT code, 2 runs (65 atoms): 30 to 36 s each on one H100.", "r²SCAN+rVV10 points that settle a saddle, and its search for lower states, in the DFT code (65 atoms): 54 s on one H100."]}